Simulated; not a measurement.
{"formula": "BaEuAl4O8", "space_group": "P-31m", "property": "Bader charges", "method": {"name": "r²SCAN, with Bader's analysis of the density", "program": "our DFT code", "known_error": "In our tests on over 100 crystals, our DFT code's and VASP's mean charges of an element differed by 0.01 e in the median, and by about 0.3 e at most, in perchlorates, where our DFT code's match a calculation with all the electrons."}, "notes": ["A Bader charge is not an oxidation state: in a salt it's usually smaller, and in an alloy it also counts how the atoms share the space.", "Our own script averages the atoms' charges, and gives any maximum of the density on a bond between two like atoms of a non-metal or metalloid to those atoms.", "The remaining notes are on the crystal's structure and ground state.", "r²SCAN can make the volume of a compound of divalent Eu 5% too small.", "r²SCAN puts europium's filled 4f states too high, so the real gap may be much wider than r²SCAN's.", "r²SCAN can choose the wrong magnetic order, or give one to a crystal that really has none."], "caution": "The crystal's structure or ground state is in some doubt; see the notes after the results.", "structure": {"cell": {"a": 5.274, "c": 7.881}, "sites": [["Ba", "1a", 0, 0, 0], ["Eu", "1b", 0, 0, 0.5], ["Al", "4h", "1/3", "2/3", 0.2218], ["O", "2c", "1/3", "2/3", 0], ["O", "6k", 0.3631, 0, 0.2877]], "relaxed_in": "r²SCAN", "starting_structure": "a calculated one, made by putting other elements into a structure from the Materials Project or the Crystallography Open Database and relaxing it with the learned potential PET-OMat"}, "values": {"mean_charges_e": {"Ba": 1.59, "Eu": 1.66, "Al": 2.56, "O": -1.68}, "mean_basin_volumes_Å3": {"Ba": 22.9, "Eu": 19.2, "Al": 3.5, "O": 16.7}}, "ground_state": {"method": "r²SCAN", "program": "our DFT code", "energy_above_hull_meV_per_atom": 17, "magnetic_order": "ferromagnetic", "kind_of_order_is_decided_in_this_method": false}, "notes_on_the_results": {"notes": ["The remaining notes are on the crystal's structure and ground state.", "The crystal lies 17 meV per atom above another structure of this formula, one built by analogy with a form of BaSrAl₄O₈, in space group Imm2.", "The magnetic order is undecided, since the lowest states are too close to rank with confidence.", "The gap depends on the order: in r²SCAN and on the same k-points, another state, with opposed spins and no net moment, has a gap that is 0.06 eV wider."]}, "run_times": {"this_property": ["Our DFT code, r²SCAN single point with Bader charges (14 atoms, 192 k-points, spin-polarised): 55 s on 4 vCPUs (Intel Xeon)."]}}